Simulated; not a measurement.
{"material": "an amorphous solid of 72.2% SiO₂, 27.8% Na₂O by moles", "nominal_atomic_percent": {"Na": 18.53, "O": 57.4, "Si": 24.07}, "how_its_cells_were_made": "The learned potential PET-MAD-S 1.6 cooled 6 melts of about 98 atoms (starting temperature 3600 to 4200 K) at 79 to 93 K/ps, with its pressure corrected to DFT's, to 45% of their starting temperature, and then to 300 K in a few ps. VASP, in r²SCAN+rVV10 without spin, then relaxed each glass's atoms and volume at 0 K. Springs kept the hot anions from pairing. So fast a quench leaves more disorder than a real glass has, and the composition may really crystallise or unmix.", "cell": "Number 6 of 6. One cell's values scatter about the glass's.", "atoms_in_the_cell": {"Na": 18, "O": 55, "Si": 23}, "structure": {"method": "A learned potential's quench, last relaxed in r²SCAN+rVV10 by our DFT code.", "cubic_cell_side_angstrom": 10.806, "positions_angstrom": {"Na": [[7.83, 3.01, 8.1], [9.09, 9.26, 8.06], [7.0, 0.87, 6.07], [2.12, 7.44, 7.69], [8.68, 5.07, 0.07], [1.65, 1.73, 6.53], [9.6, 1.75, 1.78], [4.79, 2.94, 4.58], [7.43, 7.59, 3.34], [10.63, 6.66, 1.99], [10.7, 6.73, 9.69], [10.6, 7.87, 5.5], [6.69, 10.8, 3.03], [6.79, 5.05, 6.04], [2.18, 5.28, 5.52], [3.47, 1.57, 0.19], [4.74, 4.72, 2.33], [2.19, 4.34, 8.38]], "O": [[9.17, 4.97, 8.69], [9.86, 8.23, 3.41], [6.36, 8.59, 0.41], [3.0, 6.22, 1.47], [1.72, 10.34, 10.57], [2.72, 1.71, 4.09], [8.59, 9.94, 10.2], [4.08, 1.32, 7.96], [6.71, 4.77, 3.74], [3.7, 8.03, 3.15], [7.17, 1.18, 0.22], [3.23, 3.37, 6.58], [9.65, 9.82, 6.08], [5.08, 7.84, 9.03], [9.39, 1.66, 9.84], [0.73, 0.66, 8.49], [0.07, 4.76, 0.7], [4.45, 7.89, 5.65], [3.83, 8.56, 0.53], [4.44, 3.7, 8.85], [0.93, 2.33, 10.54], [8.06, 9.37, 1.79], [4.82, 5.42, 10.73], [9.16, 0.04, 3.59], [6.57, 9.33, 4.78], [9.68, 1.63, 5.6], [5.91, 2.97, 6.74], [0.63, 5.59, 7.24], [9.0, 7.34, 0.57], [2.99, 4.27, 3.67], [2.65, 4.0, 0.32], [0.73, 3.32, 4.76], [7.69, 3.29, 1.68], [5.12, 2.6, 1.25], [9.42, 4.13, 6.22], [0.74, 0.17, 4.57], [2.8, 9.88, 8.16], [5.27, 9.95, 7.04], [7.73, 7.81, 9.28], [6.66, 7.64, 6.89], [7.49, 0.72, 8.32], [2.44, 6.2, 9.6], [6.83, 2.07, 3.93], [4.85, 10.32, 9.71], [1.18, 2.82, 2.22], [1.51, 8.33, 1.56], [6.74, 3.66, 10.15], [0.48, 8.75, 8.72], [10.53, 10.22, 1.56], [1.94, 7.55, 5.2], [3.13, 9.98, 4.7], [6.28, 5.61, 8.47], [0.16, 3.1, 8.1], [9.12, 3.45, 3.7], [2.21, 10.73, 2.28]], "Si": [[1.95, 3.12, 3.64], [5.06, 8.82, 10.34], [5.57, 4.61, 9.55], [6.5, 7.25, 8.46], [4.48, 2.85, 7.41], [0.04, 1.94, 9.23], [3.05, 7.8, 1.71], [3.21, 8.32, 4.7], [1.13, 3.61, 0.76], [6.57, 2.63, 0.67], [4.3, 10.56, 8.18], [1.37, 10.01, 8.98], [7.47, 3.4, 3.35], [9.43, 9.52, 2.61], [9.96, 0.11, 5.03], [2.19, 0.19, 3.89], [5.79, 8.76, 6.02], [10.25, 4.6, 7.61], [8.07, 0.61, 9.77], [3.16, 5.53, 10.8], [8.03, 8.56, 0.17], [9.93, 3.14, 5.04], [1.25, 9.91, 1.24]]}}, "density": {"method": "The volume that VASP's r²SCAN+rVV10 gave after the learned potential's quench.", "known_error": "It was 4% from the measured density (root mean square) in 45 oxide glasses and dense films.", "g_per_cm3": 2.55}, "thermal_conductivity": {"method": "Calculated by the harmonic theory of Allen and Feldman, in r²SCAN+rVV10 without spin, by our plane-wave PAW DFT code. That relaxed the cell's atoms again at its volume, to 0.003 eV/Å, and found its force constants by perturbation theory, at 500 eV and Γ. They were interpolated to 4×4×4 wavevectors, with the long-ranged forces of the Born charges. A mode's diffusivity sums its couplings to the others by the heat flux, and we gave that sum's delta function a Gaussian's standard deviation of 1.3 meV, which is four spacings of the lower half of the modes. The modes have Bose–Einstein statistics, and the structure is frozen at every temperature. Anharmonicity, the long free paths of sound waves, any electrons' heat and a film's interfaces are left out.", "known_error": "It usually reads low, and it failed its check on films. For about 55 bulk oxide glasses at room temperature, it gave a median 0.8 of the measured value, and 0.65 to 1.1 for eight in ten. About a quarter of those were measured as diffusivities, which we multiplied by our own heat capacities. For 19 oxide and nitride films the median was 0.8 too, but that range was 0.5 to 1.6, and it predicted the changes between one laboratory's films no better than assuming none. In–Zn and In–Ga–Zn oxides read 0.45 to 0.75, and no oxide of Hf or Zr could be checked. Other temperatures are nearly unchecked, and the cold values can be much lower still, as Si₃N₄'s was at 100 K.", "at_300_k_w_per_m_k": 0.801, "along_x_y_and_z_at_300_k_w_per_m_k": [0.707, 0.796, 0.902], "by_temperature_w_per_m_k": {"100 K": 0.433, "150 K": 0.582, "200 K": 0.681, "250 K": 0.75, "300 K": 0.801, "400 K": 0.872, "500 K": 0.916, "600 K": 0.945}}, "dielectric_response": {"method": "Perturbation theory in r²SCAN+rVV10 by our DFT code, on a shifted 2×2×2 mesh, with the ions' part from the harmonic modes at Γ. One soft mode can dominate that part in a cell.", "known_error": "These weren't themselves checked against measurements. In 356 oxide cells both constants were a median 2% above those of a method in VASP, whose static constant erred by about 25% against measured oxides. That one was 1.6 to 1.8 times too high for five of nine films with much La or Zr, and only 0.4 to 0.6 of the four highest measured constants, those of Nb₂O₅, SrTa₂O₆, LaLuO₃ and a bismuth borate.", "electronic_dielectric_constant": 2.33, "static_dielectric_constant": 6.85, "mean_born_charges_e": {"Na": 1.08, "O": -1.62, "Si": 3.03}}, "run_times": ["r²SCAN+rVV10 relaxation, perturbation theory with a field and Allen–Feldman sums in our DFT code (96 atoms): 449 s on 16 vCPUs (AMD EPYC)."]}